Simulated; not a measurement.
{"formula": "FrAuUTe3", "space_group": "Cmcm", "property": "Mössbauer parameters", "of": {"nucleus": "197Au"}, "method": {"name": "r²SCAN+rVV10", "program": "dft", "known_error": "Those of linear gold(I) were 11 to 38% too small, and those of square-planar gold(III) up to 1.9 mm/s off, most of all where the measured one is near zero. These runs use the DFT code's usual PAW data, as the ground state did."}, "notes": ["The hyperfine field rests on the calculated magnetic order, leaves out its orbital and dipolar parts, which can be as large, and isn't given as a value. It has hardly been tested at this nucleus, and may be several times off.", "Spin–orbit coupling is left out, which can move the gradients at and beside Au, U and Te. In our tests it moved some heavy elements' by next to nothing, and Bi's in Bi₂Se₃ by over half.", "The gradients are those of the magnetic state, whose order, uneven filling of the orbitals or slight distortion can give a site a gradient or an asymmetry that the structure's symmetry forbids.", "The remaining notes are on the crystal's structure and ground state.", "Nearly all the compounds of Fr from which the hull is built are copies of like elements' compounds, so a missing competing phase is likelier than usual.", "A partly filled 5f shell has several states in r²SCAN, and a calculation can end in one that is up to 0.1 eV per atom above the lowest, with another gap and another ranking of the magnetic orders.", "The ground state's moments on uranium are the spins alone, without the orbital moments that spin–orbit coupling brings. The real moments on uranium, and their order, may be quite different, or they may vanish.", "Spin–orbit coupling, which is left out, splits the 5f bands of uranium, and may change the band gap markedly.", "With moments on an open 5f shell, the gap in r²SCAN+rVV10 was typically one to two thirds of HSE06's in our tests, both without spin–orbit coupling, which may narrow them.", "r²SCAN+rVV10 can choose the wrong magnetic order, or give one to a crystal that really has none."], "values": {"sites": {"Au": {"isomer_shift_mm_per_s": null, "quadrupole_splitting_mm_per_s": -0.52, "Vzz_1e21_V_per_m2": -4.89, "asymmetry": 0.19, "Vzz_axis": "along c", "contact_hyperfine_field_T": null}}}, "structure": {"cell": {"a": 4.396, "b": 17.165, "c": 11.442}, "sites": [["Fr", "4c", 0, 0.2517, 0.25], ["Au", "4c", 0, 0.5384, 0.25], ["U", "4a", 0, 0, 0], ["Te", "4c", 0, 0.9378, 0.25], ["Te", "8f", 0, 0.3766, 0.5478]], "relaxed_in": "r²SCAN+rVV10", "starting_structure": "a guess, made by putting other elements into another crystal's structure, with its cell estimated from like compounds, by learned potentials and a fit to DFT's volumes"}, "ground_state": {"method": "r²SCAN+rVV10", "program": "dft", "energy_above_hull_meV_per_atom": 0, "magnetic_order": "antiferromagnetic"}, "notes_on_the_results": {"notes": ["The parameters are for atoms at rest. Velocities are for the γ ray of 77.3 keV. The splitting has the sign of eQVzz, for the ground level's tabulated quadrupole moment Q of +547 mb (Stone, IAEA, INDC(NDS)-0833, 2021).", "At Au the isomer shift comes out as −0.28 mm/s.", "At Au the calculation gives a contact hyperfine field of size 0.1 T.", "By Löwdin's projections in the DFT code, Au's d orbitals hold 9.73 electrons, and dxy + dx²−y² − (dxz + dyz)/2 − dz² is +0.05, with z along the axis of Vzz. These counts move charge from anions to cations, so they compare only between sites with like neighbours, and to about 0.03 electron. A positive imbalance makes Vzz more positive, but uneven p orbitals, which aren't counted, often outweigh it.", "The isomer shift is against a source in Pt, from the density at the nucleus by a straight line that is fitted to the measured shifts of 12 sites. It misses those by nearly a fifth of their range, so the shift isn't given as a value."]}, "run_times": {"this_property": ["r²SCAN+rVV10 single point with electric field gradients (24 atoms, 48 k-points, spin-polarised): 4.3 min on 16 vCPUs (Intel Xeon).", "r²SCAN+rVV10 single point (24 atoms, 48 k-points, spin-polarised): 26 min on 16 vCPUs (Intel Xeon).", "Together these used 8.2 vCPU-hours."]}}